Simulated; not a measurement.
{"formula": "C7H5ON", "space_group": "P-1", "property": "electric field gradients and quadrupole couplings", "method": {"name": "r²SCAN+rVV10", "program": "dft", "known_error": "In our tests on 74 crystals, 83 quadrupole couplings of various elements lay typically 10% from the measured ones, and within 25% four times in five, though small ones can be far off."}, "notes": ["The gradients are for atoms at rest. Vzz is the tensor's principal value of largest size. A coupling is the size of eQVzz/h, for the isotope's tabulated quadrupole moment Q (Stone, IAEA, INDC(NDS)-0833, 2021). A site's number counts its element's sites in the structure's order.", "Our tests had no ²H, and no ¹⁴N in a molecule. Where water or a CH₃, NH₃ or NH₄ group turns, a measured coupling is an average, and can be far smaller.", "The remaining notes are on the crystal's structure and ground state.", "In a crystal of molecules, the gap in r²SCAN+rVV10 was typically 35 to 45% narrower than by G₀W₀ in our tests."], "values": {"sites": {"C1": {"Vzz_1e21_V_per_m2": 3.22, "asymmetry": 0.04}, "C2": {"Vzz_1e21_V_per_m2": 2.48, "asymmetry": 0.38}, "C3": {"Vzz_1e21_V_per_m2": 2.4, "asymmetry": 0.24}, "C4": {"Vzz_1e21_V_per_m2": -2.11, "asymmetry": 0.1}, "C5": {"Vzz_1e21_V_per_m2": -3.94, "asymmetry": 0.11}, "C6": {"Vzz_1e21_V_per_m2": -3.44, "asymmetry": 0.16}, "C7": {"Vzz_1e21_V_per_m2": 2.06, "asymmetry": 0.17}, "H1": {"Vzz_1e21_V_per_m2": 2.84, "asymmetry": 0.06, "isotope": "2H", "quadrupole_coupling_size_MHz": 0.197, "highest_NQR_line_MHz": 0.15}, "H2": {"Vzz_1e21_V_per_m2": 2.85, "asymmetry": 0.08, "isotope": "2H", "quadrupole_coupling_size_MHz": 0.197, "highest_NQR_line_MHz": 0.152}, "H3": {"Vzz_1e21_V_per_m2": 2.85, "asymmetry": 0.07, "isotope": "2H", "quadrupole_coupling_size_MHz": 0.197, "highest_NQR_line_MHz": 0.151}, "H4": {"Vzz_1e21_V_per_m2": 3.15, "asymmetry": 0.16, "isotope": "2H", "quadrupole_coupling_size_MHz": 0.218, "highest_NQR_line_MHz": 0.172}, "H5": {"Vzz_1e21_V_per_m2": 2.88, "asymmetry": 0.08, "isotope": "2H", "quadrupole_coupling_size_MHz": 0.199, "highest_NQR_line_MHz": 0.153}, "O": {"Vzz_1e21_V_per_m2": 14.8, "asymmetry": 0.62, "isotope": "17O", "quadrupole_coupling_size_MHz": 9.19, "highest_NQR_line_MHz": 2.59}, "N": {"Vzz_1e21_V_per_m2": -6.89, "asymmetry": 0.21, "Vzz_axis": "towards a neighbouring C", "isotope": "14N", "quadrupole_coupling_size_MHz": 3.4, "highest_NQR_line_MHz": 2.73}}}, "structure": {"cell": {"a": 6.46, "b": 7.08, "c": 7.288, "alpha": 70.53, "beta": 74.62, "gamma": 67.33}, "sites": [["C", "2i", 0.1952, 0.2856, 0.1741], ["C", "2i", 0.1971, 0.1536, 0.3636], ["C", "2i", 0.2388, 0.4749, 0.1275], ["C", "2i", 0.2442, 0.2156, 0.5072], ["C", "2i", 0.2455, 0.0829, 0.7023], ["C", "2i", 0.2857, 0.5357, 0.2722], ["C", "2i", 0.2891, 0.4051, 0.4636], ["H", "2i", 0.1637, 0.2381, 0.0601], ["H", "2i", 0.1709, 0.0027, 0.3984], ["H", "2i", 0.2391, 0.5766, -0.0214], ["H", "2i", 0.3049, 0.8033, 0.0989], ["H", "2i", 0.3235, 0.4514, 0.5768], ["O", "2i", 0.3286, 0.7179, 0.2341], ["N", "2i", 0.2459, 0.9743, 0.861]], "relaxed_in": "r²SCAN+rVV10", "starting_structure": "a measured one from the Crystallography Open Database"}, "ground_state": {"method": "r²SCAN+rVV10", "program": "dft", "energy_above_hull_meV_per_atom": 260, "magnetic_order": "none"}, "notes_on_the_results": {"notes": ["By Löwdin's projections, N's p orbital along the axis of Vzz holds 1.47 electrons, and the two across it 1.14 each on average. These counts move charge from anions to cations, so they compare only between sites with like neighbours, and to about 0.03 electron. In our tests such counts followed large changes of a gradient, but not always those of about 10%.", "The remaining notes are on the crystal's structure and ground state.", "Its volume ends 7% smaller than in the measured structure from which it began. The calculation leaves out thermal and zero-point expansion."]}, "run_times": {"this_property": ["r²SCAN+rVV10 single point with electric field gradients (28 atoms, 150 k-points): 10 s on 16 vCPUs (AMD EPYC).", "r²SCAN+rVV10 single point (28 atoms, 150 k-points): 17 s on 16 vCPUs (AMD EPYC).", "Together these used 7.2 vCPU-minutes."]}}